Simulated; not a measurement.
{"formula": "RhPt6Zn", "space_group": "P4/mmm", "property": "magnetocrystalline anisotropy and orbital moments", "method": {"name": "r²SCAN with spin–orbit coupling, in the projected form, by second variation, summed by tetrahedra", "program": "dft", "known_error": "On 20 ferromagnetic metals in our tests, given their measured structures and orders, it had the measured easy direction for 16 and the anisotropy constant within a factor of two for 10, but another order can reverse its sign. r²SCAN has no unique form for spins that can tilt. On 60 random magnets with small cells, in the DFT code but with smearing, older PAW data and coarser k-meshes, the spin–orbit part in its multicollinear form, which we trust less, differed from the projected form's by a median of 21%, and had the other sign for 6. In the projected form, second variation came within 10% of self-consistent runs for 56 of the 58 of those that had both."}, "notes": ["The anisotropy field is 2K/M, the magnetic hardness is √(K/μ₀M²), and the bound on the energy product is for a coercivity as large as that field.", "With so heavy an element, second variation can be a third off a self-consistent result.", "The anisotropy is for 0 K, and includes the dipolar energy. We haven't tested the orbital moments against measurements.", "An element's sites are numbered as they come in the structure.", "The remaining notes are on the crystal's structure and ground state.", "The magnetic orders were compared without spin–orbit coupling, which is strong on Rh, and can change which is lowest.", "r²SCAN can give a metal moments that are too large, or that the real one lacks, and can choose the wrong order."], "values": {"anisotropy_constant_MJ_per_m3": 1.21, "anisotropy_energy_meV_per_magnetic_atom": 0.9, "easy_axis": "c", "direction_is_clear_of_the_k_point_error": true, "anisotropy_field_T": 12, "magnetic_hardness_parameter": 5.05, "bound_on_the_energy_product_kJ_per_m3": 12, "spin_magnetisation_T": 0.24, "orbital_moments_μB": {"spins along c": {"Rh": 0.004, "Pt1": 0.077, "Pt2": 0.032, "Pt3": 0.057}, "spins along a": {"Rh": 0.041, "Pt1": 0.055, "Pt2": 0.048, "Pt3": 0.059}}}, "structure": {"cell": {"a": 3.91, "c": 7.799}, "sites": [["Rh", "1a", 0, 0, 0], ["Pt", "1c", 0.5, 0.5, 0], ["Pt", "1d", 0.5, 0.5, 0.5], ["Pt", "4i", 0, 0.5, 0.2514], ["Zn", "1b", 0, 0, 0.5]], "relaxed_in": "r²SCAN", "starting_structure": "a calculated one from the Alexandria database"}, "ground_state": {"method": "r²SCAN", "program": "dft", "energy_above_hull_meV_per_atom": 14, "magnetic_order": "ferromagnetic"}, "notes_on_the_results": {"notes": ["Spin–orbit coupling is added to the collinear state by second variation. In r²SCAN the spin moments within atomic spheres are Rh 1.06, Pt1 0.25, Pt2 0.21, Pt3 0.27 μB.", "The easy axis is c. Spins at right angles to it, along a, cost 0.90 meV per magnetic atom more, so K = 1.21 MJ/m³, to within about 0.26 from the k-points and how they are summed.", "In meV per magnetic atom, the energy along a less that along c is made of +0.51 from spin–orbit coupling in second variation with smearing, +0.39 from removing the smearing and +0.00 from the dipolar fields between the atoms (without a sample's shape). Half the change in each element's spin–orbit energy is Rh −0.68, Pt +1.51, Zn −0.02. That splits what two elements cause together equally between them, and would add up to the first part if second order were exact. Here the shares add up to +0.80, which is far from it, so they are at best a rough guide to which element causes the anisotropy.", "Orbital moments are means over a site's atoms, projected on orthogonalised (Löwdin) atomic orbitals, in second variation, and positive where parallel to the atom's spin.", "The dipolar part is summed over the spin density of the run without spin–orbit coupling. It leaves out each atom's field on itself, taking an atom to be all the points that lie nearest to it.", "In its projected form, r²SCAN sees the spin density only along the direction that is being tested, so a tilt of the spins away from that direction has no exchange field.", "By the DFT code's own check, second variation's spin–orbit part may be off even in sign, through terms of higher order in the coupling or too coarse a k-mesh.", "The finest k-mesh has 11,664 points. The directions' energies are summed on it by tetrahedra, which have no smearing but converge more slowly with the k-mesh. The density, the spin and orbital moments and the elements' shares have a Gaussian smearing of 0.1 eV. The PAW data and the cutoff, of 627 eV, are the defaults of the DFT code."]}, "run_times": {"this_property": ["r²SCAN single point (8 atoms, 432 k-points, spin-polarised): 85 s on 4 vCPUs (Intel Xeon).", "NumPy and SciPy, dipolar sum over the spin density: 11 s on 4 vCPUs (Intel Xeon).", "r²SCAN single point with force-theorem magnetic anisotropy, continued from the converged state, 2 runs (8 atoms, 432 k-points, spin-polarised): 13 min (3,456-point k-mesh for the non-self-consistent bands) and 25 min (11,664-point k-mesh for the non-self-consistent bands) on 4 vCPUs (Intel Xeon).", "Together these used 2.7 vCPU-hours."]}}